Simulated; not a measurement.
{"formula": "La2Zn4InGa3", "space_group": "P-4m2", "property": "relaxed structure and formation energy", "method": {"name": "r²SCAN", "program": "dft", "known_error": "On alloys and other crystals with few anions or none in our tests, it missed measured formation enthalpies by 0.05 eV per atom and volumes by 1.5% on average. Its competing phases and elements may have used any of our builds. Put on one zero, their energies agreed within 0.13 meV per atom in nine of ten, but about one magnetic run in fifty ended in another state."}, "notes": ["A learned potential took the relaxation's first steps, and DFT finished it. No distortion of lower symmetry was looked for, except any that an order of spins or orbitals brings, so the crystal may be unstable against one.", "The hull is built from a list of measured and predicted phases of these elements, in the same method. Most of those were relaxed by a learned potential and then loosely by DFT, which in a few left the potential's cell as it was.", "The states at the Fermi level are averaged over about 0.1 eV.", "A label such as Zn1 counts that element's sites, in the structure's order.", "Our list of phases has no other structure of this formula, so none was compared."], "values": {"formation_energy_eV_per_atom": -0.555, "energy_above_hull_meV_per_atom": 17, "cohesive_energy_eV_per_atom": 3.02, "band_gap_eV": 0.0, "states_at_fermi_level_per_eV_per_atom": 0.28, "unenhanced_sommerfeld_coefficient_mJ_per_K2_per_mol_of_atoms": 0.66, "density_g_per_cm3": 7.08, "volume_Å3_per_atom": 20.26, "magnetic_order": "none", "dimensions_of_bonding": 3, "is_polar": false, "nearest_neighbours_Å": {"Zn–Ga": 2.46, "Zn–In": 2.67, "La–Ga": 3.29}, "neighbours": {"La": "6 Ga (4 at 3.29 and 2 at 3.56 Å), 8 Zn (4 at 3.31 and 4 at 3.37 Å) and 2 In at 3.56 Å", "Zn1 and Zn2": "4 Ga at 2.57 Å, 4 Zn at 3.06 Å and 4 La at 3.37 Å [distorted cuboctahedron]", "Zn3": "3 Ga (1 at 2.46 and 2 at 2.67 Å), 2 In at 2.67 Å and 4 La at 3.31 Å", "In": "4 Zn at 2.67 Å, 4 Ga at 3.06 Å and 4 La at 3.56 Å [distorted cuboctahedron]", "Ga1": "4 Zn at 2.67 Å, 4 In at 3.06 Å and 4 La at 3.56 Å [distorted cuboctahedron]", "Ga2": "5 Zn (1 at 2.46 and 4 at 2.57 Å) and 4 La at 3.29 Å"}, "lowest_mixture_of_other_formulas": [{"formula": "LaZn2Ga2", "space_group": "I4/mmm", "share_of_atoms": 0.75, "formation_energy_eV_per_atom": -0.59, "structure_is_from": "Alexandria"}, {"formula": "LaZn2In2", "space_group": "I4/mmm", "share_of_atoms": 0.25, "formation_energy_eV_per_atom": -0.514, "structure_is_by_analogy": true}], "energy_above_that_mixture_meV_per_atom": 17}, "structure": {"cell": {"a": 4.328, "c": 10.815}, "sites": [["La", "2g", 0, 0.5, 0.2383], ["Zn", "1a", 0, 0, 0], ["Zn", "1b", 0.5, 0.5, 0], ["Zn", "2g", 0, 0.5, 0.6454], ["In", "1c", 0.5, 0.5, 0.5], ["Ga", "1d", 0, 0, 0.5], ["Ga", "2g", 0, 0.5, 0.8724]], "relaxed_in": "r²SCAN", "before_relaxation": {"source": "a calculated one from the Alexandria database", "space_group": "P-4m2", "cell": {"a": 4.376, "c": 10.826}, "sites": [["La", "2g", 0, 0.5, 0.2381], ["Zn", "1a", 0, 0, 0], ["Zn", "1b", 0.5, 0.5, 0], ["Zn", "2g", 0, 0.5, 0.6457], ["In", "1c", 0.5, 0.5, 0.5], ["Ga", "1d", 0, 0, 0.5], ["Ga", "2g", 0, 0.5, 0.8725]]}}, "notes_on_the_results": {"notes": ["The formation energy is relative to double hcp La, hcp Zn, tetragonal In and α-Ga.", "No lower state came from starting with parallel spins."]}, "run_times": {"relaxation_and_ground_state": ["The learned potential PET-MAD, first guess at the structure, which DFT may not use (10 atoms): 10 s on 4 vCPUs (AMD EPYC).", "r²SCAN single point, 5 runs (10 atoms): from 14 s (192 k-points, light settings) to 26 s (432 k-points) on 4 vCPUs (AMD EPYC), summing to 1.7 min.", "r²SCAN relaxation, 2 runs (10 atoms, 5 steps): 9 s (196 k-points) and 17 s (432 k-points) on 16 vCPUs (AMD EPYC).", "r²SCAN single point with band energies (10 atoms, 256 k-points, bands at 121 k-points): 12 s on 16 vCPUs (AMD EPYC).", "Together these used 18 vCPU-minutes."]}}